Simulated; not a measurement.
{"formula": "Zr2Zn", "space_group": "I4/mcm", "property": "relaxed structure and formation energy", "method": {"name": "r²SCAN", "program": "dft", "known_error": "On alloys and other crystals with few anions or none in our tests, it missed measured formation enthalpies by 0.05 eV per atom and volumes by 1.5% on average. Its competing phases and elements may have used any of our builds. Put on one zero, their energies agreed within 0.13 meV per atom in nine of ten, but about one magnetic run in fifty ended in another state."}, "notes": ["The hull is built from a list of measured and predicted phases of these elements, in the same method. Most of those were relaxed by a learned potential and then loosely by DFT, which in a few left the potential's cell as it was.", "In our tests the cohesive energies of 22 transition metals missed by 0.4 eV per atom on average, and a compound carries its elements' errors in proportion.", "The states at the Fermi level are averaged over about 0.1 eV.", "The formation energy is relative to ω-Zr (lower in r²SCAN than its usual form) and hcp Zn."], "values": {"formation_energy_eV_per_atom": -0.21, "energy_above_hull_meV_per_atom": 5, "cohesive_energy_eV_per_atom": 4.49, "band_gap_eV": 0.0, "states_at_fermi_level_per_eV_per_atom": 0.77, "unenhanced_sommerfeld_coefficient_mJ_per_K2_per_mol_of_atoms": 1.81, "density_g_per_cm3": 6.87, "volume_Å3_per_atom": 19.98, "magnetic_order": "none", "dimensions_of_bonding": 3, "is_polar": false, "nearest_neighbours_Å": {"Zn–Zn": 2.43, "Zr–Zn": 2.93}, "neighbours": {"Zr": "4 Zn at 2.93 Å and 11 Zr (7 at 3.02 to 3.24 and 4 at 3.77 Å)", "Zn": "2 Zn at 2.43 Å (180° apart) and 8 Zr at 2.93 Å"}, "lowest_mixture_of_other_formulas": [{"formula": "ZrZn", "space_group": "Pm-3m", "share_of_atoms": 0.667, "formation_energy_eV_per_atom": -0.322, "structure_is_from": "the Materials Project"}, {"formula": "Zr", "share_of_atoms": 0.333}], "energy_above_that_mixture_meV_per_atom": 5}, "structure": {"cell": {"a": 7.018, "c": 4.868}, "sites": [["Zr", "8h", 0.1523, 0.6523, 0], ["Zn", "4a", 0, 0, 0.25]], "relaxed_in": "r²SCAN", "before_relaxation": {"source": "a calculated one from the Alexandria database", "space_group": "I4/mcm", "cell": {"a": 7.057, "c": 4.878}, "sites": [["Zr", "8h", 0.152, 0.652, 0], ["Zn", "4a", 0, 0, 0.25]]}}, "notes_on_the_results": {"notes": ["DFT reaches this structure both by itself and after a learned potential has taken the relaxation's first steps. No distortion of lower symmetry was looked for, except any that an order of spins or orbitals brings, so the crystal may be unstable against one.", "Another structure of this formula, one from the Materials Project in space group I4/mmm, lies 14 meV per atom above the crystal.", "No lower state came from starting with parallel or opposed spins."]}, "run_times": {"relaxation_and_ground_state": ["The learned potential PET-MAD, first guess at the structure, which DFT may not use (6 atoms): 15 s on 4 vCPUs (AMD EPYC).", "r²SCAN single point, 12 runs: from 5 s (6 atoms, 256 k-points, light settings) to 17 s (6 atoms, 256 k-points, spin-polarised, light settings) on 4 vCPUs (AMD EPYC), summing to 2.1 min.", "r²SCAN relaxation, 3 runs (6 atoms): from 8 s (160 k-points, 4 steps) to 14 s (320 k-points, 5 steps) on 4 vCPUs (AMD EPYC), summing to 36 s.", "r²SCAN single point with band energies (6 atoms, 360 k-points, bands at 195 k-points): 20 s on 4 vCPUs (AMD EPYC).", "Together these used 13 vCPU-minutes."]}}